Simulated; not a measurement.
{"material": "HfO2 with Ca on 3.12% of the cation sites and Mo on 3.12% of the cation sites, stress-free", "wanted": "its permittivity, stiffness and piezoelectric constants", "series": ["Fluorite oxides with 1 Ca on cation sites and 1 Mo on cation sites, in a cell of 32 formula units, stress-free: the host changes", "HfO2 with 1 X on cation sites and 1 Mo on cation sites, in a cell of 32 formula units, stress-free: the element X changes", "HfO2 with n Ca on cation sites and n Mo on cation sites, in a cell of 32 formula units, stress-free: the number n changes"], "method": "Plane-wave PAW DFT in our DFT code, at 0 K, in a neutral periodic cell of 32 formula units, Hf30CaMoO64, with a smooth cutoff centred at 570 eV (510 in HSE06). Structures were searched with the learned potential PET-MAD, and relaxed on the forces of r²SCAN+rVV10. The cations are in one fixed quasi-random arrangement. The search for the tetragonal phase leans against forms in which Hf and Zr lose their eighth bond, so such a form can lie lower. The cell's edges are relaxed and its angles held, but for the monoclinic one. Values in r²SCAN, PBEsol, LDA and HSE06 are each relaxed again in that functional, on its own lattice. Gaps are between the last filled and the first empty level on four k-points that include Γ, after a search for lower electronic states. Optical permittivities and Born charges are by perturbation theory, on k-points that our DFT code refines. The ions' harmonic response, the stiffness and the Berry phases are by finite differences on the k-point (¼, ¼, ¼), and in HSE06 on those four points.", "definitions": "Permittivities are relative and at fixed strain, stiffnesses are at fixed field, and piezoelectric constants are the proper ones. All are those of one domain, with no part from moving walls, hopping defects or a change of phase. Axes 1, 2 and 3 are x, y and z, which lie along or near each cell's a, b and c. In the polar phase a is the long axis, and c points along the polarisation as counted from the fluorite structure. The tetragonal phase has a cell like the fluorite's, and its fourfold axis is that of its largest shift, which is usually a. d33f is along c, with the plane across it clamped. A mean is a third of the trace. The effective polar frequency is that at which one vibration with all the Born charges' strength would give the ions' part of the permittivity. The shifts are means along axis 3, for a field or a strain along it, and linearity is tested only there. Coordinations are Hoppe's effective ones.", "known_errors": ["Mean errors of r²SCAN+rVV10 against measurements at room temperature, with marks that were set beforehand: monoclinic and polar fluorites' static permittivity, 17% on 4 values (mark 25%); bulk yttria-stabilised zirconia's static permittivity, 21% on 4 values (mark 20%) and 44% on 1 change with doping, which misses; doped tetragonal and cubic films' static permittivity, 41% on 6 values (mark 25%), which misses; yttria-stabilised zirconia's optical permittivity, 9% on 1 value (mark 10%).", "For HfO2 and its alloys alone, the sizes were off by these amounts: static permittivity −31 to +145% (8 values).", "For ZrO2 and its alloys alone, the sizes were off by these amounts: static permittivity −11 to +27% (6 values); optical permittivity +9% (1 value).", "Laboratories differ by up to about half on these permittivities. Stiffnesses, piezoelectric constants, strained films and uncompensated vacancies weren't checked against measurements.", "Against denser k-meshes, in one or two doped cells, the semilocal permittivities, stiffnesses and e33 moved by 0.2% at most, and the shears' e by under 2%, but the one k-point splits tetragonal HfO2's two equal principal values by up to 6%.", "In 16 polar cells VASP, along our DFT code's patterns of shifts, differed on average by 2.9% in the ions' part of ε33, 3.7% in e33 and 0.6% in C33.", "In 3 doped hafnias, the standard deviation between two or three quasi-random arrangements was 0 to 2% in the monoclinic phase's mean static permittivity, 1 to 5% in the polar one's, 18 to 39% in the tetragonal one's and 7 to 43% in e33.", "In 5 doped zirconias, the standard deviation between two or three quasi-random arrangements was 0 to 1% in the monoclinic phase's mean static permittivity, 1 to 10% in the polar one's, 2 to 7% in the tetragonal one's and 3 to 32% in e33."], "doubts": ["Some of these results are doubtful; see the notes after them."], "phases": {"polar orthorhombic (Pca2₁)": {"mean_static_permittivity": {"r²SCAN+rVV10": 22.2, "r²SCAN": 23.2, "PBEsol": 23.7, "LDA": 22.2, "HSE06": 22.6}, "static_permittivity_11_22_33": {"r²SCAN+rVV10": [19.8, 23.8, 23.0], "r²SCAN": [20.3, 25.0, 24.3], "PBEsol": [21.2, 25.8, 24.0], "LDA": [20.1, 24.3, 22.1], "HSE06": [19.3, 24.1, 24.4]}, "mean_optical_permittivity": {"r²SCAN+rVV10": 4.85, "r²SCAN": 4.81, "PBEsol": 5.28, "LDA": 5.31, "HSE06": 4.47}, "e33_C_per_m2": {"r²SCAN+rVV10": -1.47, "r²SCAN": -1.44, "PBEsol": -1.39, "LDA": -1.48, "HSE06": -1.59}, "e31_C_per_m2": {"r²SCAN+rVV10": -2.04, "r²SCAN": -2.54, "PBEsol": -2.0, "LDA": -1.52, "HSE06": -2.88}, "e32_C_per_m2": {"r²SCAN+rVV10": -1.59, "r²SCAN": -1.69, "PBEsol": -1.53, "LDA": -1.41, "HSE06": -1.77}, "e15_C_per_m2": {"r²SCAN+rVV10": -0.28, "r²SCAN": -0.38, "PBEsol": -0.27, "LDA": -0.18, "HSE06": -0.45}, "e24_C_per_m2": {"r²SCAN+rVV10": 0.67, "r²SCAN": 0.66, "PBEsol": 0.71, "LDA": 0.74, "HSE06": 0.55}, "d33_pm_per_V": {"r²SCAN+rVV10": -2.0, "r²SCAN": -1.6, "PBEsol": -1.9, "LDA": -2.5, "HSE06": -1.9}, "d31_pm_per_V": {"r²SCAN+rVV10": -4.2, "r²SCAN": -6.6, "PBEsol": -4.4, "LDA": -2.3, "HSE06": -8.6}, "d32_pm_per_V": {"r²SCAN+rVV10": -1.9, "r²SCAN": -1.8, "PBEsol": -1.9, "LDA": -1.8, "HSE06": -1.5}, "d15_pm_per_V": {"r²SCAN+rVV10": -3.0, "r²SCAN": -4.5, "PBEsol": -3.1, "LDA": -1.8, "HSE06": -5.6}, "d24_pm_per_V": {"r²SCAN+rVV10": 7.2, "r²SCAN": 7.2, "PBEsol": 8.3, "LDA": 8.0, "HSE06": 6.0}, "d33f_pm_per_V": {"r²SCAN+rVV10": -3.79, "r²SCAN": -3.72, "PBEsol": -3.76, "LDA": -3.84, "HSE06": -4.1}, "C11_C22_C33_GPa": {"r²SCAN+rVV10": [371, 398, 387], "r²SCAN": [331, 393, 388], "PBEsol": [355, 380, 370], "LDA": [404, 402, 385], "HSE06": [302, 394, 388]}, "C23_C13_C12_GPa": {"r²SCAN+rVV10": [128, 107, 141], "r²SCAN": [125, 93, 124], "PBEsol": [125, 107, 137], "LDA": [136, 127, 162], "HSE06": [121, 79, 111]}, "C44_C55_C66_GPa": {"r²SCAN+rVV10": [93, 92, 134], "r²SCAN": [91, 84, 127], "PBEsol": [86, 86, 126], "LDA": [92, 96, 137], "HSE06": [93, 79, 124]}, "Hill_bulk_and_shear_moduli_GPa": {"r²SCAN+rVV10": [212, 114], "r²SCAN": [198, 110], "PBEsol": [204, 107], "LDA": [226, 115], "HSE06": [187, 108]}, "gap_eV": {"r²SCAN+rVV10": 2.02, "r²SCAN": 2.05, "PBEsol": 1.76, "LDA": 1.74, "HSE06": 3.27}, "lattice_constants_A": {"r²SCAN+rVV10": [5.237, 5.022, 5.051], "r²SCAN": [5.256, 5.035, 5.067], "PBEsol": [5.234, 5.022, 5.05], "LDA": [5.185, 4.981, 5.004], "HSE06": [5.259, 5.039, 5.07]}, "what_explains_them_in_r²SCAN+rVV10": {"volume_per_cation_site_A3": 33.21, "density_g_per_cm3": 10.178, "by_element": {"Ca": {"coordination": 6.8, "bond_A": 2.291, "bader_charge_e": 1.58, "mean_born_charge_e": 2.59, "shift_against_O_pm_per_MV_per_cm": 0.75, "shift_against_O_pm_per_percent_of_strain": -1.6}, "Hf": {"coordination": 6.7, "bond_A": 2.129, "bader_charge_e": 2.73, "mean_born_charge_e": 5.22, "shift_against_O_pm_per_MV_per_cm": 0.73, "shift_against_O_pm_per_percent_of_strain": -1.04}, "Mo": {"coordination": 6.1, "bond_A": 1.965, "bader_charge_e": 2.85, "mean_born_charge_e": 6.33, "shift_against_O_pm_per_MV_per_cm": 0.76, "shift_against_O_pm_per_percent_of_strain": -1.23}, "O": {"coordination": 3.3, "bond_A": 2.121, "bader_charge_e": -1.35, "mean_born_charge_e": -2.59}}, "largest_shear_stress_that_the_held_shape_leaves_GPa": 0.4, "anions'_mean_polar_shift_A": 0.284, "effective_polar_frequency_per_cm": 303, "ions'_part_of_the_permittivity_33": {"linear": 18.3, "between fields of ±1 MV/cm": 18.3}, "with_the_ions_clamped": {"e33_C_per_m2": 0.62, "C33_GPa": 449}, "ions'_part_of_e33_C_per_m2": {"linear": -2.08, "between strains of ±0.5%": -2.09}}}, "tetragonal (P4₂/nmc)": {"mean_static_permittivity": {"r²SCAN+rVV10": 45.2, "r²SCAN": 47.2, "PBEsol": 47.9, "LDA": 45.5, "HSE06": 44.1}, "static_permittivity's_principal_values": {"r²SCAN+rVV10": [19.9, 55.1, 60.5], "r²SCAN": [20.3, 55.2, 66.0], "PBEsol": [21.7, 57.9, 63.9], "LDA": [20.9, 50.1, 65.4], "HSE06": [21.1, 48.2, 62.9]}, "mean_optical_permittivity": {"r²SCAN+rVV10": 4.78, "r²SCAN": 4.75, "PBEsol": 5.2, "LDA": 5.27, "HSE06": 4.44}, "Hill_bulk_and_shear_moduli_GPa": {"r²SCAN+rVV10": [164, 41]}, "gap_eV": {"r²SCAN+rVV10": 2.68, "r²SCAN": 2.7, "PBEsol": 2.39, "LDA": 2.27, "HSE06": 3.96}, "lattice_constants_A": {"r²SCAN+rVV10": [5.186, 5.066, 5.063], "r²SCAN": [5.211, 5.077, 5.077], "PBEsol": [5.179, 5.065, 5.062], "LDA": [5.104, 5.024, 5.011], "HSE06": [5.205, 5.078, 5.08]}, "share_of_Hf_and_Zr_with_eight_bonds_of_those_that_vacancies_allow": {"r²SCAN+rVV10": 0.87, "r²SCAN": 0.7, "PBEsol": 0.77, "LDA": 0.97, "HSE06": 0.7}, "what_explains_them_in_r²SCAN+rVV10": {"volume_per_cation_site_A3": 33.25, "density_g_per_cm3": 10.168, "by_element": {"Ca": {"coordination": 7.7, "bond_A": 2.344, "bader_charge_e": 1.59, "mean_born_charge_e": 2.52, "shift_against_O_pm_per_MV_per_cm": 18.78}, "Hf": {"coordination": 6.5, "bond_A": 2.132, "bader_charge_e": 2.74, "mean_born_charge_e": 5.27, "shift_against_O_pm_per_MV_per_cm": 10.18}, "Mo": {"coordination": 4.0, "bond_A": 1.795, "bader_charge_e": 2.8, "mean_born_charge_e": 5.66, "shift_against_O_pm_per_MV_per_cm": 1.91}, "O": {"coordination": 3.2, "bond_A": 2.115, "bader_charge_e": -1.35, "mean_born_charge_e": -2.6}}, "largest_shear_stress_that_the_held_shape_leaves_GPa": 0.4, "anions'_mean_tetragonal_shift_along_a_b_c_A": [0.27, 0.06, 0.02], "effective_polar_frequency_per_cm": 197, "ions'_part_of_the_permittivity_33": {"linear": 55.1, "between fields of ±1 MV/cm": 231.3}}}, "monoclinic (P2₁/c)": {"mean_static_permittivity": {"r²SCAN+rVV10": 18.1, "r²SCAN": 18.5, "PBEsol": 19.1, "LDA": 18.2, "HSE06": 17.9}, "static_permittivity's_principal_values": {"r²SCAN+rVV10": [14.7, 19.0, 20.7], "r²SCAN": [15.0, 19.3, 21.2], "PBEsol": [15.5, 19.9, 21.9], "LDA": [14.8, 19.0, 20.9], "HSE06": [14.7, 18.5, 20.4]}, "mean_optical_permittivity": {"r²SCAN+rVV10": 4.71, "r²SCAN": 4.66, "PBEsol": 5.1, "LDA": 5.14, "HSE06": 4.33}, "Hill_bulk_and_shear_moduli_GPa": {"r²SCAN+rVV10": [178, 100]}, "gap_eV": {"r²SCAN+rVV10": 1.91, "r²SCAN": 1.89, "PBEsol": 1.63, "LDA": 1.65, "HSE06": 3.03}, "lattice_constants_A": {"r²SCAN+rVV10": [5.254, 5.093, 5.189], "r²SCAN": [5.296, 5.118, 5.186], "PBEsol": [5.269, 5.101, 5.18], "LDA": [5.209, 5.052, 5.145], "HSE06": [5.309, 5.132, 5.176]}, "what_explains_them_in_r²SCAN+rVV10": {"angles_deg": [90.0, 90.0, 99.2], "volume_per_cation_site_A3": 34.26, "density_g_per_cm3": 9.867, "by_element": {"Ca": {"coordination": 6.7, "bond_A": 2.279, "bader_charge_e": 1.57, "mean_born_charge_e": 2.55, "shift_against_O_pm_per_MV_per_cm": 0.41}, "Hf": {"coordination": 6.7, "bond_A": 2.124, "bader_charge_e": 2.72, "mean_born_charge_e": 5.16, "shift_against_O_pm_per_MV_per_cm": 0.51}, "Mo": {"coordination": 6.0, "bond_A": 1.962, "bader_charge_e": 2.85, "mean_born_charge_e": 6.33, "shift_against_O_pm_per_MV_per_cm": 0.55}, "O": {"coordination": 3.4, "bond_A": 2.12, "bader_charge_e": -1.34, "mean_born_charge_e": -2.56}}, "largest_shear_stress_that_the_held_shape_leaves_GPa": 0.5, "effective_polar_frequency_per_cm": 340, "ions'_part_of_the_permittivity_33": {"linear": 14.2, "between fields of ±1 MV/cm": 14.2}}}}, "changes": {"from": "HfO2, stress-free", "the polar phase's mean static permittivity": {"r²SCAN+rVV10": 1.3, "r²SCAN": 1.6, "PBEsol": 1.4, "LDA": 1.1, "HSE06": 1.8, "methods_agree_on_the_sign": "yes"}, "the polar phase's e33, in C/m²": {"r²SCAN+rVV10": -0.07, "r²SCAN": -0.17, "PBEsol": -0.05, "LDA": -0.01, "HSE06": -0.29, "methods_agree_on_the_sign": "too close to tell"}, "the polar phase's d33 with its plane clamped, in pm/V": {"r²SCAN+rVV10": -0.37, "r²SCAN": -0.62, "PBEsol": -0.34, "LDA": -0.2, "HSE06": -0.99, "methods_agree_on_the_sign": "yes"}, "the tetragonal phase's mean static permittivity": {"r²SCAN+rVV10": -34.4, "r²SCAN": -74.9, "PBEsol": -37.5, "LDA": -10.7, "HSE06": -37.2, "methods_agree_on_the_sign": "yes"}, "the monoclinic phase's mean static permittivity": {"r²SCAN+rVV10": 0.8, "r²SCAN": 0.9, "PBEsol": 0.9, "LDA": 0.7, "HSE06": 0.9, "methods_agree_on_the_sign": "yes"}}, "r²SCAN+rVV10_structure_of_the_polar_phase": {"cell_A": [[10.474, 0.0, 0.0], [0.0, 10.044, 0.0], [0.0, 0.0, 10.102]], "fractional_positions": {"Ca": "0.9872 0.9925 0.9989", "Hf": "0.9820 0.9910 0.5009; 0.0176 0.7601 0.7502; 0.0146 0.7615 0.2490; 0.9854 0.4912 0.0004; 0.9853 0.4904 0.4990; 0.0193 0.2541 0.7462; 0.0176 0.2575 0.2482; 0.7679 0.9878 0.7511; 0.7673 0.9931 0.2509; 0.7384 0.7632 0.0087; 0.7333 0.7598 0.4995; 0.7663 0.4921 0.2483; 0.7305 0.2546 0.0036; 0.7354 0.2570 0.4978; 0.4844 0.9903 0.9993; 0.4832 0.9944 0.4996; 0.5106 0.7605 0.7459; 0.5159 0.7608 0.2496; 0.4827 0.4925 0.0015; 0.4825 0.4952 0.4977; 0.5165 0.2564 0.7524; 0.5143 0.2600 0.2514; 0.2646 0.9889 0.7518; 0.2652 0.9907 0.2483; 0.2328 0.7593 0.9992; 0.2311 0.7589 0.4977; 0.2675 0.4888 0.7497; 0.2650 0.4926 0.2502; 0.2315 0.2585 0.0027; 0.2355 0.2579 0.4984", "Mo": "0.7684 0.4885 0.7517", "O": "0.8628 0.8398 0.8685; 0.8818 0.8526 0.6239; 0.8673 0.8565 0.3783; 0.8713 0.8451 0.1336; 0.9287 0.5780 0.8061; 0.8110 0.5842 0.5804; 0.9311 0.5916 0.3232; 0.8155 0.5867 0.0651; 0.8555 0.3610 0.8680; 0.8839 0.3569 0.6265; 0.8651 0.3572 0.3747; 0.8833 0.3564 0.1220; 0.9278 0.0919 0.8013; 0.8115 0.0862 0.5644; 0.9335 0.0912 0.3216; 0.8075 0.0947 0.0790; 0.6180 0.8817 0.8749; 0.6319 0.8948 0.6250; 0.6164 0.8939 0.3766; 0.6298 0.8993 0.1261; 0.6897 0.6373 0.8067; 0.5651 0.6622 0.5675; 0.6838 0.6603 0.3197; 0.5694 0.6602 0.0684; 0.6209 0.3997 0.8715; 0.6457 0.3990 0.6326; 0.6158 0.3962 0.3785; 0.6309 0.3949 0.1262; 0.6798 0.1555 0.8243; 0.5654 0.1656 0.5700; 0.6807 0.1620 0.3208; 0.5599 0.1645 0.0675; 0.3690 0.8528 0.8741; 0.3819 0.8554 0.6243; 0.3660 0.8560 0.3748; 0.3860 0.8550 0.1237; 0.4364 0.5906 0.8197; 0.3156 0.5914 0.5705; 0.4331 0.5914 0.3198; 0.3182 0.5907 0.0698; 0.3694 0.3549 0.8748; 0.3894 0.3574 0.6243; 0.3663 0.3572 0.3750; 0.3806 0.3555 0.1259; 0.4346 0.0866 0.8169; 0.3158 0.0895 0.5695; 0.4342 0.0901 0.3202; 0.3163 0.0867 0.0668; 0.1261 0.8865 0.8681; 0.1310 0.8944 0.6234; 0.1152 0.8963 0.3758; 0.1410 0.8835 0.1315; 0.1786 0.6507 0.8209; 0.0635 0.6602 0.5683; 0.1814 0.6594 0.3209; 0.0616 0.6616 0.0653; 0.1138 0.3908 0.8749; 0.1367 0.3945 0.6239; 0.1164 0.3949 0.3752; 0.1322 0.4060 0.1250; 0.1842 0.1588 0.8197; 0.0659 0.1628 0.5661; 0.1859 0.1610 0.3204; 0.0730 0.1733 0.0771"}}, "notes_on_the_results": {"doubts": ["In r²SCAN, PBEsol and HSE06 the tetragonal cell has distorted with the cell's own period, and only 70 to 77% of the Hf and Zr that could have eight bonds keep them. That can halve its permittivity. The other methods are in a less distorted form.", "The tetragonal phase's ions don't respond linearly to fields of ±1 MV/cm in r²SCAN+rVV10, so its linear values may hold only for much smaller ones."]}, "run_times": ["one phase's search with PET-MAD, and its r²SCAN+rVV10 relaxations in our DFT code, 6 runs (96 atoms): 195 to 1,190 s each on 8 vCPUs (Intel Xeon).", "r²SCAN+rVV10 relaxations and responses to fields and strains, for 3 phases, in our DFT code (96 atoms): 4,909 s on 16 vCPUs (Intel Xeon).", "the phases relaxed again in r²SCAN, in our DFT code, with steps from PET-MAD (96 atoms): 1,973 s on 8 vCPUs (Intel Xeon).", "r²SCAN relaxations and responses to fields and strains, for 3 phases, in our DFT code (96 atoms): 3,155 s on 16 vCPUs (Intel Xeon).", "the phases relaxed again in PBEsol, in our DFT code, with steps from PET-MAD (96 atoms): 198 s on 8 vCPUs (Intel Xeon).", "PBEsol relaxations and responses to fields and strains, for 3 phases, in our DFT code (96 atoms): 1,423 s on 16 vCPUs (AMD EPYC).", "the phases relaxed again in LDA, in our DFT code, with steps from PET-MAD (96 atoms): 364 s on 8 vCPUs (Intel Xeon).", "LDA relaxations and responses to fields and strains, for 3 phases, in our DFT code (96 atoms): 1,899 s on 16 vCPUs (Intel Xeon).", "HSE06 relaxations and responses to fields and strains, for 3 phases, in our DFT code (96 atoms): 562 s on one H100."]}